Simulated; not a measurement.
{"formula": "LaPdP", "space_group": "P-6m2", "property": "plasma frequency and Fermi velocity", "method": {"name": "r²SCAN", "program": "The DFT code and BoltzTraP2 26.3.1", "known_error": "In our tests on 28 metals, its plasma frequencies missed the measured ones by 13% in the median and were mostly too high, most of all in the magnets Fe and FeSn, at 1.7 and 2.6 times the measured."}, "notes": ["BoltzTraP2 interpolated the bands from 270 irreducible k-points. The sums over the Fermi surface are at 300 K, without spin–orbit coupling. The plasma frequency is Drude's, unscreened. All electrons are taken to have one mean free path λ, which isn't calculated. Correlations that make electrons heavier are left out."], "caution": "The crystal's structure or ground state is in some doubt; see the notes after the results.", "values": {"plasma_frequency_eV": 2.12, "rms_fermi_velocity_1e5_m_per_s": 3.54, "resistivity_times_mean_free_path_1e-16_ohm_m2": 46.1, "lowest_plasma_frequency_eV": 1.76, "highest_plasma_frequency_eV": 2.28, "resistivity_times_mean_free_path_along_best_axis_1e-16_ohm_m2": 43.8, "resistivity_times_mean_free_path_along_worst_axis_1e-16_ohm_m2": 47.4}, "structure": {"cell": {"a": 4.262, "c": 4.039}, "sites": [["La", "1a", 0, 0, 0], ["Pd", "1d", "1/3", "2/3", 0.5], ["P", "1f", "2/3", "1/3", 0.5]], "relaxed_in": "r²SCAN", "starting_structure": "a calculated one from the Alexandria database"}, "ground_state": {"method": "r²SCAN", "program": "dft", "energy_above_hull_meV_per_atom": 13, "magnetic_order": "none"}, "notes_on_the_results": {"notes": ["The plasma frequency is 2.28 eV in the ab plane and 1.76 along c, with a root mean square of 2.12. On their own k-mesh, these sums have 0.29 states per eV and atom at the Fermi level.", "The resistivity times λ is 47.4 × 10⁻¹⁶ Ω m² in the ab plane and 43.8 along c, with a harmonic mean of 46.1.", "The remaining notes are on the crystal's structure and ground state.", "The crystal lies 13 meV per atom above another structure of this formula, one from the Materials Project in space group P6_3/mmc."]}, "run_times": {"this_property": ["r²SCAN single point with band energies, 3 runs (3 atoms, 810 k-points): from 10 s (bands at 112 k-points) to 12 s (bands at 320 k-points) on 4 vCPUs (AMD EPYC), summing to 32 s.", "BoltzTraP2, band interpolation and Boltzmann transport, 2 runs (3 atoms, 3 bands): 4 s (112 irreducible k-points) and 4 s (270 irreducible k-points) on 4 vCPUs (AMD EPYC).", "Together these used 2.7 vCPU-minutes."]}}